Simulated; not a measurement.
{"formula": "SnSiTe3", "space_group": "P-31m", "property": "band gap", "method": {"name": "HSE06, without phonons or spin–orbit coupling, but for the values that name the coupling", "program": "dft", "known_error": "In our tests HSE06 closed several narrow gaps, of up to 0.3 eV, and an optical one of 0.75 eV. A zero can also be false where the real crystal has a lower symmetry."}, "notes": ["The calculation keeps the crystal's symmetry, so it could miss a gap that needs orbitals or charges to order, or atoms to pair."], "structure": {"cell": {"a": 7.101, "c": 7.207}, "sites": [["Sn", "2c", "1/3", "2/3", 0], ["Si", "2e", 0, 0, 0.1614], ["Te", "6k", 0.3351, 0, 0.2737]], "relaxed_in": "r²SCAN+rVV10", "starting_structure": "a calculated one, made by putting other elements into a structure from the Materials Project or the Crystallography Open Database and relaxing it with the learned potential PET-OMat"}, "values": {"band_gap_eV": 0.0, "band_gap_with_spin_orbit_eV": 0.0}, "ground_state": {"method": "r²SCAN+rVV10", "program": "dft", "energy_above_hull_meV_per_atom": 0, "band_gap_eV": 0.0, "band_gap_with_spin_orbit_eV": 0.0, "magnetic_order": "none"}, "notes_on_the_results": {"notes": ["When HSE06 is made self-consistent with spin–orbit coupling, there is still no gap."]}, "run_times": {"this_property": ["HSE06 single point with band energies (10 atoms, 4×4×4 k-mesh, bands at 5 k-points): 52 s on 16 vCPUs (AMD EPYC).", "r²SCAN+SOC single point with band energies (10 atoms, 5×5×5 k-mesh, with a search for the band edges over many further k-points): 14 s on 16 vCPUs (AMD EPYC).", "HSE06+SOC single point with band energies (10 atoms, 4×4×4 k-mesh, bands at 3 k-points): 4.4 min on 32 vCPUs (AMD EPYC).", "r²SCAN single point, 2 runs (10 atoms): 9 s (4×4×4 k-mesh) and 17 s (7×7×7 k-mesh) on 4 vCPUs (AMD EPYC).", "r²SCAN single point with band energies (10 atoms, 150 k-points, bands at 113 k-points): 14 s on 16 vCPUs (AMD EPYC).", "Together these used 2.7 vCPU-hours."]}}